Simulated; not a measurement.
{"material": "amorphous Ge₂₇S₅₀Te₂₃", "nominal_atomic_percent": {"Ge": 27.0, "S": 50.0, "Te": 23.0}, "how_its_cells_were_made": "A learned potential (a NEP) cooled 6 melts of about 100 atoms (starting temperature 1200 K) at 0.7 K/ps, under 0.3 GPa, and another, PET-MAD, annealed them. VASP, in r²SCAN+rVV10 without spin, then relaxed each glass's atoms and volume at 0 K. The melts were cooled under a load, which was chosen to bring six trial glasses near their measured densities. So fast a quench leaves more disorder than a real glass has, and the composition may really crystallise or unmix.", "cells": 6, "density": {"method": "The volume that VASP's r²SCAN+rVV10 gave after the learned potential's quench.", "known_error": "It was about 4% under the measured density in 32 chalcogenide glasses and films.", "g_per_cm3": 3.51}, "thermal_conductivity": {"method": "Calculated by the harmonic theory of Allen and Feldman, in r²SCAN+rVV10 without spin, by our plane-wave PAW DFT code. That relaxed each cell's atoms again at its volume, to 0.003 eV/Å, and found its force constants by perturbation theory, at 300 eV and Γ. They were interpolated to 4×4×4 wavevectors, with the long-ranged forces of the Born charges. Those forces are left out in cells 2 and 3, where the filled and empty levels at that k-point, which may be a defect's, lie within 0.5 eV, and the levels there are smeared by 0.05 eV. A mode's diffusivity sums its couplings to the others by the heat flux, and we gave that sum's delta function a Gaussian's standard deviation of 0.51 to 0.52 meV, which is four spacings of the lower half of the modes. The modes have Bose–Einstein statistics, and the structure is frozen at every temperature. Anharmonicity, the long free paths of sound waves, any electrons' heat and a film's interfaces are left out.", "known_error": "It usually reads low, and it failed its check on changes. For about 35 chalcogenide glasses and films at room temperature, it gave a median of about 0.75 of the measured value, and 0.6 to 1.15 for eight in ten. Most bulk selenides read about 0.7, as did Ge₂Sb₂Te₅, the best-measured film, while one laboratory's films and two Te-rich glasses mostly read high. It followed the changes among bulk Ge–Ga–Se glasses, but among like tellurides it did worse than assuming none. Other temperatures are unchecked, and many such glasses soften or crystallise below 600 K.", "numerical_tests": "In tests on about ten chalcogenide cells, another k-point moved the value at 300 K by up to 4%, and the recommended 500 eV by about 1% at most. Leaving out the Born charges' forces lowered it by 2 to 6%. VASP's force constants, with our own sum, gave 7% more in one cell. Twice the atoms moved GeSe₂'s by −1 ± 3%.", "cautions": ["Some of these results are doubtful; see the notes after them."], "at_300_k_w_per_m_k": 0.154, "its_standard_error_over_the_cells": 0.005, "by_cell_at_300_k_w_per_m_k": {"1": 0.145, "2": 0.146, "3": 0.141, "4": 0.172, "5": 0.158, "6": 0.165}, "thermal_diffusivity_at_300_k_mm2_per_s": 0.127, "by_temperature_w_per_m_k": {"100 K": 0.128, "150 K": 0.141, "200 K": 0.148, "250 K": 0.152, "300 K": 0.154, "400 K": 0.157, "500 K": 0.158, "600 K": 0.159}, "notes_on_the_results": {"cautions": ["In cell 3, some interpolated modes away from Γ are imaginary, and are left out."]}}, "minimum_thermal_conductivity": {"method": "Cahill and Pohl's formula, for comparison, with the speeds of sound from Voigt's averages of VASP's r²SCAN+rVV10 elastic constants. For those a learned potential proposed how the ions follow a strain.", "known_error": "It reads high. For about 35 chalcogenides, the value at 300 K was a median 1.3 times the measured one, and 1.1 to 2.1 for eight in ten. Such cells' Young's moduli average about 14% under the measured ones, so the speeds are probably a little low.", "longitudinal_and_transverse_speeds_km_per_s": [2.36, 1.32], "at_300_k_w_per_m_k": 0.28, "at_high_temperature_w_per_m_k": 0.28}, "thermodynamics": {"method": "Our harmonic sums over the same r²SCAN+rVV10 modes of our DFT code, at constant volume.", "known_error": "They weren't checked against measurements. They leave out anharmonicity, expansion, the glass transition and the configurational entropy.", "heat_capacity_j_per_g_k": {"100 K": 0.222, "150 K": 0.278, "200 K": 0.313, "250 K": 0.334, "300 K": 0.347, "400 K": 0.362, "500 K": 0.369, "600 K": 0.374}, "vibrational_entropy_at_300_k_j_per_k_and_mole_of_atoms": 35.7, "zero_point_energy_mev_per_atom": 36.5}, "vibrations": {"method": "Our sums over the same harmonic r²SCAN+rVV10 modes and Allen–Feldman diffusivities of our DFT code, with the cells pooled. A participation ratio is 1 where all atoms share a mode's energy equally.", "known_error": "They weren't checked against measurements. In four cells of various glasses, VASP's wavenumbers agreed within about 5 cm⁻¹ (root mean square). So small a cell describes the lowest band poorly, and overstates a localised mode's participation ratio.", "columns": ["per cent of the modes", "their mean diffusivity in mm²/s", "per cent of the conductivity at 300 K", "their mean participation ratio at Γ", "per cent of the infrared intensity at Γ, by the Born charges of cells 1, 4, 5 and 6"], "by_wavenumber_per_cm": {"0 to 50": [13.7, 0.308, 36.8, 0.29, 0.4], "50 to 100": [18.0, 0.191, 29.7, 0.38, 1.5], "100 to 150": [16.3, 0.115, 16.0, 0.33, 4.5], "150 to 200": [14.1, 0.056, 6.5, 0.22, 6.1], "200 to 250": [4.5, 0.016, 0.6, 0.09, 3.0], "250 to 300": [0.7, 0.005, 0.0, 0.03, 1.9], "300 to 350": [9.8, 0.029, 2.0, 0.11, 24.0], "350 to 400": [13.7, 0.066, 6.1, 0.2, 45.4], "400 to 450": [9.1, 0.04, 2.3, 0.17, 13.1], "450 to 500": [0.1, 0.0, 0.0, 0.05, 0.1], "500 to 550": [0.1, 0.0, 0.0, 0.02, 0.0]}}, "dielectric_response": {"method": "Perturbation theory in r²SCAN+rVV10 by our DFT code, on one shifted k-point, with the ions' part from the harmonic modes at Γ. One soft mode can dominate that part in a cell, so these are medians over cells 1, 4, 5 and 6.", "known_error": "These weren't checked against measurements, and defect levels in a quenched cell's gap can inflate them. In 99 chalcogenide cells the electronic constant was a median 6% above that of a method in VASP, and the static one 9%. In cell 4, the program warned that the k-points may be too few for this response.", "electronic_dielectric_constant": 5.79, "static_dielectric_constant": 8.31, "mean_born_charges_e": {"Ge": 2.58, "S": -1.41, "Te": -0.02}}, "run_times": ["r²SCAN+rVV10 relaxation, perturbation theory with a field and Allen–Feldman sums in our DFT code, 4 runs (100 atoms): 765 to 955 s each on 16 vCPUs (AMD EPYC).", "r²SCAN+rVV10 relaxation, perturbation theory and Allen–Feldman sums in our DFT code, 2 runs (100 atoms): 645 to 646 s each on 16 vCPUs (AMD EPYC)."]}